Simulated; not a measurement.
{"formula": "Ta2Ge", "space_group": "I4/mcm", "property": "electron–phonon coupling and superconductivity", "method": {"name": "Harmonic phonons and their coupling to the electrons by linear response in r²SCAN, without spin–orbit coupling, and then the isotropic Eliashberg equations, with an assumed μ* of 0.13, the conventional value (arXiv:cond-mat/9604124), which we take at the phonons' root mean square energy", "program": "dft", "known_error": "In our tests on 39 superconductors it gave 0.3 to 5.5 times the measured transition temperature, and typically 1.3 times, on 20 its λ was typically 1.5 times the value inferred from experiment, and a few metals that hardly superconduct, or don't, got transitions of up to 12 K."}, "notes": ["The mesh of phonons stands for a supercell 15 Å wide. The electrons' smearing of 0.4 eV, with which the phonons were calculated, can hide a weak charge-density wave. For the sums over the Fermi surface, the phonons and their coupling were interpolated onto a much denser mesh.", "Spin–orbit coupling is left out, which may matter with Ta.", "Our own script gets the gap at 0 K, which is Δ and not 2Δ, from the isotropic transition by Mitrović's fit, the coherence length from that gap, and the penetration depth from λ and the plasma energy, as means over directions for a crystal without defects."], "caution": "Some of these results are doubtful; see the notes after them.", "values": {"electron_phonon_coupling_lambda": 0.68, "lambda_by_the_element_that_moves": {"Ta": 0.59, "Ge": 0.09}, "three_lowest_branches_share_of_lambda_percent": 41, "most_strongly_coupled_share_of_the_zone_that_gives_half_of_lambda_percent": 41, "superconducting_temperature_K": 3.3, "superconducting_temperature_at_other_mu_star_K": {"0.10": 4.5, "0.16": 2.3}, "superconducting_temperature_anisotropic_K": 3.8, "superconducting_temperature_by_mcmillans_formula_K": 3.5, "superconducting_temperature_by_allen_and_dynes_formula_K": 3.7, "superconducting_gap_meV": 0.51, "gap_spread_percent": 68, "london_penetration_depth_nm": 68, "coherence_length_nm": 97, "sommerfeld_coefficient_with_phonon_enhancement_mJ_per_K2_per_mol_of_formula_units": 6.9, "states_of_both_spins_at_fermi_level_per_eV_per_atom": 0.58, "plasma_energy_eV": 3.8, "root_mean_square_fermi_speed_1e6_m_per_s": 0.4, "coupling_weighted_logarithmic_mean_phonon_energy_meV": 12, "coupling_weighted_root_mean_square_phonon_energy_meV": 15, "lambda_times_mean_square_phonon_energy_meV2": 150, "phonon_energy_below_which_half_of_lambda_lies_meV": 12, "highest_phonon_energy_meV": 37}, "measured": ["Measured on Ta2Ge (phase not stated): superconducting temperature 1.6 K."], "structure": {"cell": {"a": 6.194, "c": 5.234}, "sites": [["Ta", "8h", 0.1604, 0.6604, 0], ["Ge", "4a", 0, 0, 0.25]], "relaxed_in": "r²SCAN", "starting_structure": "a calculated one from the Alexandria database"}, "ground_state": {"method": "r²SCAN", "program": "dft", "energy_above_hull_meV_per_atom": 59, "magnetic_order": "none"}, "notes_on_the_results": {"notes": ["The anisotropic transition temperature is from equations that let the gap vary over the Fermi surface, and follow the density of states away from the Fermi level. At a quarter of that temperature, the middle 90% of the states at the Fermi level have gaps of 0.39 to 0.76 meV, a spread of 68% of their mean.", "With an eighth of the points on the mesh for the Fermi surface, λ comes out 1% lower, and the transition 0.1 K lower. The full mesh's density of states is within 3% of the converged one. The phonons' own mesh wasn't refined. The phonons were calculated directly at none of the wavevectors that would double the primitive cell, so an instability there could be missed.", "The remaining notes are on the crystal's structure and ground state.", "Another structure of this formula, one from OQMD in space group Pnma, lies 53 meV per atom below the crystal."]}, "run_times": {"this_property": ["r²SCAN single point, 2 runs (6 atoms): 3 s (5×5×5 k-mesh) and 9 s (864 k-points) on 4 vCPUs.", "r²SCAN relaxation (6 atoms, 360 k-points, 3 steps): 9 s on 4 vCPUs (Intel Xeon).", "r²SCAN DFPT electron–phonon coupling with its ground state, Boltzmann resistivity and Eliashberg equations (6 atoms, 6×6×6 k-mesh, 3×3×3 q-mesh, 16×16×16 fine k- and q-mesh): 5.3 min on 60 vCPUs (AMD EPYC).", "Together these used 5.3 vCPU-hours."]}}